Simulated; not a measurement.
{"material": "amorphous Co₇₈Si₁₁Zr₁₁", "nominal_atomic_percent": {"Co": 78.0, "Si": 11.0, "Zr": 11.0}, "how_its_cells_were_made": "The learned potential PET-OMat-S 1.0 cooled 4 melts of about 100 atoms (starting temperature 1700 to 2100 K) at 19 to 23 K/ps, with its pressure corrected to DFT's, to 45% of their starting temperature, and then to 300 K in a few ps. VASP, in r²SCAN at one k-point, with collinear spin from a ferromagnetic start, then relaxed each glass's atoms and volume at 0 K. So fast a quench leaves more disorder than a real glass has, and the composition may really crystallise or unmix.", "cell": "Number 2 of 4. One cell's values scatter about the glass's.", "atoms_in_the_cell": {"Co": 78, "Si": 11, "Zr": 11}, "structure": {"method": "A learned potential's quench, relaxed in r²SCAN by VASP.", "cubic_cell_side_angstrom": 10.665, "positions_angstrom": {"Co": [[9.9, 9.17, 1.32], [5.58, 0.01, 1.71], [4.6, 5.59, 4.48], [5.11, 8.39, 0.87], [7.82, 9.49, 4.8], [1.38, 8.68, 2.16], [8.68, 8.19, 9.62], [3.99, 3.42, 0.89], [9.78, 10.26, 9.48], [4.87, 1.71, 10.09], [7.04, 0.31, 6.46], [3.48, 7.22, 5.94], [8.16, 10.55, 2.63], [1.06, 7.22, 5.7], [4.37, 3.24, 3.56], [2.29, 4.28, 3.94], [7.22, 10.15, 8.96], [6.65, 6.93, 4.15], [8.87, 2.29, 9.9], [9.35, 6.87, 1.0], [3.44, 7.88, 9.6], [6.94, 7.04, 1.58], [5.1, 1.5, 5.79], [4.36, 3.84, 9.2], [0.34, 4.01, 9.49], [2.32, 5.21, 6.03], [0.36, 0.15, 7.56], [5.14, 10.0, 10.0], [2.19, 9.14, 4.57], [8.04, 6.82, 7.89], [10.28, 2.71, 7.55], [4.45, 8.63, 7.68], [3.03, 0.06, 6.31], [6.47, 0.94, 3.99], [3.96, 0.86, 3.73], [7.05, 1.03, 0.12], [2.98, 2.47, 5.28], [6.19, 7.83, 9.24], [2.18, 3.96, 7.96], [7.64, 6.02, 10.23], [0.08, 2.67, 0.96], [3.93, 6.11, 8.1], [10.6, 5.29, 7.07], [2.9, 7.18, 1.24], [1.13, 0.3, 0.64], [0.76, 3.41, 5.66], [6.33, 8.97, 2.93], [1.65, 6.46, 8.14], [6.42, 2.13, 8.37], [10.5, 0.95, 2.69], [9.17, 4.0, 5.4], [3.76, 9.17, 2.75], [2.43, 5.29, 10.08], [0.01, 7.21, 3.09], [2.47, 6.84, 3.73], [3.47, 5.11, 2.21], [10.0, 6.1, 9.41], [7.48, 9.29, 0.61], [2.1, 8.69, 7.31], [7.36, 2.65, 6.15], [6.12, 5.28, 8.46], [6.65, 3.57, 10.58], [10.33, 9.56, 3.75], [0.02, 3.1, 3.48], [2.3, 2.6, 10.27], [3.81, 2.06, 7.85], [8.92, 9.54, 7.28], [3.52, 0.92, 1.19], [5.77, 6.77, 6.61], [10.42, 7.86, 7.77], [0.29, 5.39, 4.45], [5.96, 4.81, 2.34], [6.58, 3.44, 4.2], [5.14, 0.14, 7.77], [1.18, 0.85, 4.89], [5.66, 2.28, 1.92], [8.52, 8.16, 2.93], [2.09, 2.45, 2.4]], "Si": [[0.35, 1.59, 9.46], [7.17, 5.19, 5.69], [1.97, 0.09, 2.85], [3.01, 9.43, 0.64], [9.1, 4.38, 0.3], [1.67, 1.83, 7.05], [0.22, 9.4, 5.91], [9.36, 0.63, 0.73], [8.62, 1.19, 7.92], [4.78, 7.07, 2.75], [6.86, 8.71, 7.04]], "Zr": [[4.98, 5.88, 0.09], [0.86, 8.14, 10.17], [8.57, 5.36, 3.04], [9.03, 7.24, 5.53], [8.33, 4.18, 8.18], [8.21, 2.53, 2.22], [9.32, 1.12, 5.17], [0.89, 5.14, 1.55], [2.67, 0.05, 9.03], [5.01, 9.32, 5.09], [4.82, 4.01, 6.49]]}}, "density": {"method": "The volume that VASP's r²SCAN gave after the learned potential's quench.", "known_error": "Against 31 measured amorphous metals it was 3% high on average, and its root-mean-square error in a change was 9%.", "g_per_cm3": 8.09}}